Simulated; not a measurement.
{"formula": "Sc2SiC", "space_group": "C2/c", "property": "relaxed structure and formation energy", "method": {"name": "r²SCAN", "program": "dft", "known_error": "On alloys and other crystals with few anions or none in our tests, it missed measured formation enthalpies by 0.05 eV per atom and volumes by 1.5% on average. Its competing phases and elements may have used any of our builds. Put on one zero, their energies agreed within 0.13 meV per atom in nine of ten, but about one magnetic run in fifty ended in another state."}, "notes": ["The hull is built from a list of measured and predicted phases of these elements, in the same method. Most of those were relaxed by a learned potential and then loosely by DFT, which in a few left the potential's cell as it was.", "In our tests the cohesive energies of 22 transition metals missed by 0.4 eV per atom on average, and a compound carries its elements' errors in proportion.", "The states at the Fermi level are averaged over about 0.1 eV.", "A label such as Sc1 counts that element's sites, in the structure's order.", "The formation energy is relative to hcp Sc (ferromagnetic in r²SCAN, unlike the real metal; the moments lower that metal by about 40 meV per Sc atom), diamond Si and graphite.", "Our list of phases has no other structure of this formula, so none was compared."], "caution": "Some of these results are doubtful; see the notes after them.", "structure": {"cell": {"a": 10.074, "b": 5.714, "c": 14.263, "beta": 103.39}, "sites": [["Sc", "8f", 0.0534, 0.0705, 0.9086], ["Sc", "8f", 0.1122, 0.4116, 0.0867], ["Sc", "8f", 0.2215, 0.4145, 0.4123], ["Si", "4e", 0, 0.3324, 0.25], ["Si", "8f", 0.2065, 0.112, 0.2501], ["C", "4c", 0.25, 0.25, 0], ["C", "8f", 0.0815, 0.2441, 0.504]], "relaxed_in": "r²SCAN", "before_relaxation": {"source": "a calculated one from the Open Quantum Materials Database", "space_group": "C2/c", "cell": {"a": 9.872, "b": 5.692, "c": 14.438, "beta": 103.12}, "sites": [["Sc", "8f", 0.0518, 0.0823, 0.907], ["Sc", "8f", 0.112, 0.416, 0.0862], ["Sc", "8f", 0.2218, 0.4173, 0.4137], ["Si", "4e", 0, 0.4598, 0.25], ["Si", "8f", 0.2226, 0.1418, 0.2501], ["C", "4c", 0.25, 0.25, 0], ["C", "8f", 0.0806, 0.2418, 0.5002]]}}, "values": {"formation_energy_eV_per_atom": -0.651, "energy_above_hull_meV_per_atom": 86, "cohesive_energy_eV_per_atom": 5.74, "band_gap_eV": 0.0, "states_at_fermi_level_per_eV_per_atom": 0.11, "unenhanced_sommerfeld_coefficient_mJ_per_K2_per_mol_of_atoms": 0.26, "density_g_per_cm3": 3.24, "volume_Å3_per_atom": 16.64, "magnetic_order": "none", "dimensions_of_bonding": 3, "is_polar": false, "nearest_neighbours_Å": {"Sc–C": 2.23, "Si–Si": 2.43}, "neighbours": {"Sc1 and Sc2": "3 C at 2.23 to 2.34 Å, 9 Sc at 3.11 to 3.41 Å and 3 Si at 2.85 to 3.21 Å", "Sc3": "3 C (1 at 2.26, 1 at 2.27 and 1 at 2.34 Å), 3 Si (1 at 2.82 and 2 at 2.86 Å) and 9 Sc at 3.07 to 3.39 Å", "Si1": "2 Si at 2.43 Å (118° apart) and 4 Sc (2 at 2.85 and 2 at 2.86 Å)", "Si2": "1 Si at 2.43 Å and 4 Sc at 2.82 to 2.87 Å", "C1 and C2": "6 Sc at 2.23 to 2.34 Å [CSc₆ octahedron, angles 84 to 97°]"}, "lowest_mixture_of_other_formulas": [{"formula": "ScSi", "space_group": "Cmcm", "share_of_atoms": 0.4, "formation_energy_eV_per_atom": -0.87, "structure_is_from": "the Materials Project"}, {"formula": "Sc3C4", "space_group": "P4/mnc", "share_of_atoms": 0.35, "formation_energy_eV_per_atom": -0.554, "structure_is_from": "the Materials Project"}, {"formula": "Sc3SiC", "space_group": "Pm-3m", "share_of_atoms": 0.25, "formation_energy_eV_per_atom": -0.78, "structure_is_by_analogy": true}], "energy_above_that_mixture_meV_per_atom": 86}, "notes_on_the_results": {"notes": ["DFT reaches this structure both by itself and after a learned potential has taken the relaxation's first steps. No distortion of lower symmetry was looked for, except any that an order of spins or orbitals brings, so the crystal may be unstable against one.", "The crystal's relaxation moved far from the starting structure.", "Through its 3 C, each Sc shares edges with 3 Sc, and corners with 9 Sc (Sc–C–Sc 90 to 180°). That count leaves out Si.", "No lower state came from starting with parallel spins.", "It has no gap, as the valence and conduction bands overlap, by at least 0.48 eV."]}, "run_times": {"relaxation_and_ground_state": ["The learned potential PET-MAD, first guess at the structure, which DFT may not use (24 atoms): 9 s on 4 vCPUs (AMD EPYC).", "r²SCAN single point, 6 runs (24 atoms): from 12 s (100 k-points, light settings) to 23 s (100 k-points, spin-polarised, light settings) on 16 vCPUs (Intel Xeon), summing to 1.7 min.", "r²SCAN relaxation, 2 runs (24 atoms): 19 s (120 k-points, 5 steps) and 26 s (50 k-points, 6 steps) on 16 vCPUs (Intel Xeon).", "r²SCAN single point with band energies, 3 runs (24 atoms, 120 k-points): from 13 s (bands at 15 k-points) to 75 s (bands at 164 k-points) on 16 vCPUs (Intel Xeon), summing to 2.0 min.", "Together these used 71 vCPU-minutes."]}}